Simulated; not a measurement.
{"formula": "Sc3Rh2Ga9", "space_group": "Immm", "property": "Bader charges", "method": {"name": "r²SCAN, with Bader's analysis of the density", "program": "our DFT code", "known_error": "In our tests on over 100 crystals, our DFT code's and VASP's mean charges of an element differed by 0.01 e in the median, and by about 0.3 e at most, in perchlorates, where our DFT code's match a calculation with all the electrons."}, "notes": ["Sites are numbered by element in the order of the structure's list, and are given only where an element's atoms differ by 0.05 e or more.", "A Bader charge is not an oxidation state: in a salt it's usually smaller, and in an alloy it also counts how the atoms share the space.", "Our own script averages the atoms' charges, and gives any maximum of the density on a bond between two like atoms of a non-metal or metalloid to those atoms.", "Electrons between the atoms, as in an electride, count as an atom's unless the density has a maximum there."], "structure": {"cell": {"a": 4.115, "b": 9.325, "c": 11.938}, "sites": [["Sc", "2a", 0, 0, 0], ["Sc", "4i", 0, 0, 0.2962], ["Rh", "4h", 0, 0.1705, 0.5], ["Ga", "2d", 0.5, 0, 0.5], ["Ga", "8l", 0, 0.2849, 0.1374], ["Ga", "8l", 0, 0.3675, 0.3493]], "relaxed_in": "r²SCAN", "starting_structure": "a calculated one from the Alexandria database"}, "values": {"mean_charges_e": {"Sc": 1.53, "Rh": -0.99, "Ga": -0.29}, "charges_of_unlike_sites_e": {"Ga1": 0.2, "Ga2": -0.22, "Ga3": -0.48}, "mean_basin_volumes_Å3": {"Sc": 11.8, "Rh": 19.2, "Ga": 17.2}}, "ground_state": {"method": "r²SCAN", "program": "our DFT code", "energy_above_hull_meV_per_atom": 20, "magnetic_order": "none"}, "run_times": {"this_property": ["Our DFT code, r²SCAN single point with Bader charges (14 atoms, 432 k-points): 18 s on 16 vCPUs (AMD EPYC)."]}}